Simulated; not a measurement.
{"property": "formation energy and charge levels of a defect in a 2D semiconductor or insulator", "host": "monolayer GeSe (puckered)", "formula": "GeSe", "defect": "H on a site of Se", "symbol": "H_Se", "series": ["Atoms on a site of Se, in monolayer GeSe, with what is put in changing", "Monolayers with H on the site of an anion, with the host changing"], "method": "Plane-wave PAW DFT in our DFT code, on a free-standing monolayer that repeats only in its plane, with no symmetry and no vibrations. r²SCAN+rVV10 made 86 rough relaxations in a cell of 48 sites at one k-point, from different sites, remade bonds, random moves and net spins, and from the lowest neutral shapes among 120 relaxations in a learned potential. The search had no starts from the learned potential PET-MAD. In 3,051 other cases its starts gave a neutral form over 0.1 eV (4% of a typical gap) below the other first starts' in 1.0%, and such a form of another defect in 2.4%. That test covered only neutral states. r²SCAN+rVV10 relaxed the lowest few at each charge in the main cell of 100 sites at Γ, and HSE06, which has no dispersion here, relaxed the lowest few of those, and each charge's shape at the next. r²SCAN+rVV10 also tried HSE06's lowest. rev-vdW-DF2 relaxed only r²SCAN+rVV10's lowest, or failing that HSE06's. Each of these three functionals has its own lattice, which is held. Forces were brought under 0.025 eV/Å. The charges from −2 to +2 were tried. The screened hybrid is a single point on HSE06's structure. It is r²SCAN with a share of exact exchange that follows the sheet's calculated screening, from 8% at short range to 100% at long range. Spin–orbit coupling is only in the values that name it, which are single points with any moment along the normal. Each listed charge's lowest state in the main cell was tested by our DFT code's search for lower electronic states. A charged cell is corrected to a lone defect by our own form of the dielectric-slab correction (after Komsa and others, Phys. Rev. X 4, 031044), with r²SCAN+rVV10's static polarisabilities and the far atoms' potentials.", "lab_check_and_known_error": "This kind missed its lab check for levels, sites and ionisation energies, and passed it for the type of doping. The levels were measured by tunnelling in Mo and W dichalcogenides on substrates, while these sheets are free, and are themselves uncertain by 0.1 to 0.35 eV. With spin–orbit shifts added, HSE06's one-electron levels missed 21 measured depths by 0.30 eV on average (14% of the gap, against a mark of 10%), mostly by being shallower, and ordered 87% of clearly different pairs rightly. Its charge transition levels missed 12 by 0.29 eV (15%), the screened hybrid's by 0.27 (14%), and both ordered only 55% rightly. HSE06 had the measured type of doping in 24 of 26 cases, and the site, shape or spin in 10 of 14, some of them measured on thicker crystals, and two hosts' ionisation energies missed by 3% on average. Before doubtful measurements were set aside those were 25 of 29, 10 of 15 and, for three hosts, 6%. No formation energy was checked against a measurement. In r²SCAN+rVV10, and mostly in Mo and W dichalcogenides, a cell about twice as large moved formation energies and levels by 0.02 eV on average (under 1% of the mean energy or gap), though a shallow carrier's can move by 0.2. In that functional VASP repeated 49 formation energies to 0.02 eV on average (0.7% of their mean size), and 99 levels to under 0.01 eV (0.3% of the gap). In 59 cases from across this kind, a search with three times the starts found an HSE06 state that was over 0.1 eV lower (4% of a typical gap) at 10 of 195 charges, by up to 0.85 eV, though at none in a Mo or W dichalcogenide.", "definitions": "A defect counts as named while its guests stay near their sites and no other atom leaves its own by most of a bond. Other defects of the same atoms, such as swaps, weren't searched in full. Charge transition levels are thermodynamic, between the lowest shapes and spins found at each charge, and include the weakly screened energy of charging a sheet in vacuum. Of the band gaps, only the screened hybrid's and G₀W₀'s have that energy too, so a level just beyond another method's edge (a negative depth) can be inside a free sheet's gap. The screened hybrid's depths can be a few tenths of an eV too large, as its gap is mostly wider than G₀W₀'s and lacks spin–orbit coupling. A substrate or a dielectric would narrow the gap, and make donors and acceptors shallower. A carrier spreads over the cell if its mean weight on the outer half of the atoms is over 60% of that on all. A charge that is only such a carrier isn't counted, and a method that doesn't hold a charge has no value for its levels. A defect that is positive at mid-gap acts as a donor, and one that is negative as an acceptor, while a neutral one may still be a deep trap. There two charges are given where a level lies within 0.1 eV, and a neutral defect's spread carrier counts as given up. The screening length is 2π times the in-plane polarisability. One-electron levels are Kohn–Sham eigenvalues above that method's valence band, aligned by the far atoms with no charge correction. They're among the ten bands on either side of the last filled one, less those that spread over the cell. Without spin or spin–orbit coupling each holds two electrons. HSE06's solid reservoirs have r²SCAN+rVV10's cells, which are scaled to its own minimum unless they hold layers, chains or molecules. In a limit that is rich in one of the host's elements, the monolayer sets the other's, and no further compound is considered. A method in which the monolayer is unstable against its elements has no such limits. Heights count from the bent sheet, and nearest atoms are in Å from the defect's middle, with z along the normal. Moments are Hirshfeld's. A small v is a vacancy.", "notes": ["H_Se(+1) ended with another shape in rev-vdW-DF2 than it started with.", "H_Se(-2) fits the model of its charge poorly, so its correction is less sure.", "At the charge +2, r²SCAN+rVV10 didn't hold a further hole at the defect.", "In the screened hybrid the charge -2 isn't listed as stable, since it's the lowest only at Fermi levels where the perfect sheet itself traps carriers, or within 0.05 eV of those."], "host_values": {"lattice_constants_Å": {"HSE06": [3.798, 4.605], "r²SCAN+rVV10": [3.765, 4.633], "rev-vdW-DF2": [3.96, 4.285]}, "bonds_in_HSE06_Å": {"Ge–Se": [2.52, 2.57]}, "band_gap_eV": {"HSE06": 1.91, "screened hybrid": 2.65, "r²SCAN+rVV10": 1.61, "rev-vdW-DF2": 1.19, "r²SCAN+rVV10 with spin–orbit coupling": 1.57, "G₀W₀ from r²SCAN, on HSE06's structure": 2.65}, "valence_band_from_the_vacuum_eV": {"HSE06": -5.12, "screened hybrid": -5.51, "r²SCAN+rVV10": -4.99, "rev-vdW-DF2": -4.71, "r²SCAN+rVV10 with spin–orbit coupling": -4.97}, "static_screening_length_in_r²SCAN+rVV10_Å": 46.0, "carriers_trapped_by_the_perfect_sheet": {"about": "In the same cells and methods, the sheet with no defect was searched for a pair of holes or of electrons that traps itself, from joined atoms and broken bonds, and in HSE06 for a single carrier, from a few distortions. A positive depth means that they are lower trapped than in the band, and a negative one that the state is metastable. No barrier to trapping was calculated, and none of this was checked against a measurement.", "states": [{"carriers": "an electron", "structure_in_HSE06": "No bond is made or broken. The largest moment is 0.23 μB, on Ge.", "transition": "(0/-1)", "below_the_conduction_band_eV": {"HSE06": -0.34, "screened hybrid": 0.04}}, {"carriers": "two electrons", "structure_in_HSE06": "Of the host's atoms, these have drawn together: Ge–Ge from 3.94 to 2.61 Å, Ge–Se from 3.45 to 2.61 Å and Ge–Se from 3.45 to 2.74 Å. Of the host's atoms, these have drawn apart: Ge–Se from 2.57 to 3.12 Å, Ge–Se from 2.57 to 3.16 Å and Ge–Se from 2.57 to 3.47 Å. The sheet bends by 0.3 Å across the cell.", "transition": "(0/-2)", "below_the_conduction_band_eV": {"HSE06": -0.17, "screened hybrid": 0.22, "r²SCAN+rVV10": -0.33}}]}, "formation_energy_eV_per_formula_unit": {"HSE06": -0.36, "r²SCAN+rVV10": -0.17, "rev-vdW-DF2": -0.29}}, "formation_energy_when_neutral_eV": {"from H₂ gas and solid Se (P3_121)": {"HSE06": 2.08, "r²SCAN+rVV10": 1.96, "rev-vdW-DF2": 2.08}, "on the two limits": "They are lower bounds, since a guest's own compounds with the host's elements may form first, which can raise them by several eV.", "Ge-rich, with H from H₂ gas": {"HSE06": 1.72, "r²SCAN+rVV10": 1.79, "rev-vdW-DF2": 1.79}, "Se-rich, with H from H₂ gas": {"HSE06": 2.08, "r²SCAN+rVV10": 1.96, "rev-vdW-DF2": 2.08}}, "charge_with_the_Fermi_level_at_mid_gap": {"HSE06": "0", "screened hybrid": "0", "r²SCAN+rVV10": "0", "rev-vdW-DF2": "0 or -1"}, "charges_stable_within_the_gap": {"HSE06": [1, 0, -1], "screened hybrid": [1, 0, -1]}, "charge_transition_levels": [{"transition": "(+1/0)", "from_the_vacuum_eV": {"HSE06": -4.35, "screened hybrid": -4.56, "r²SCAN+rVV10": -4.56, "rev-vdW-DF2": -4.27, "r²SCAN+rVV10 with spin–orbit coupling": -4.57}, "above_the_valence_band_eV": {"HSE06": 0.76, "screened hybrid": 0.95, "r²SCAN+rVV10": 0.42, "rev-vdW-DF2": 0.45, "r²SCAN+rVV10 with spin–orbit coupling": 0.4}, "below_the_conduction_band_eV": {"HSE06": 1.14, "screened hybrid": 1.7, "r²SCAN+rVV10": 1.18, "rev-vdW-DF2": 0.74, "r²SCAN+rVV10 with spin–orbit coupling": 1.16}}, {"transition": "(0/-1)", "caution": "Some of these results are doubtful; see the notes after them.", "from_the_vacuum_eV": {"HSE06": -4.05, "screened hybrid": -4.07, "r²SCAN+rVV10": -4.01, "rev-vdW-DF2": -4.13, "r²SCAN+rVV10 with spin–orbit coupling": -4.01}, "above_the_valence_band_eV": {"HSE06": 1.06, "screened hybrid": 1.45, "r²SCAN+rVV10": 0.98, "rev-vdW-DF2": 0.58, "r²SCAN+rVV10 with spin–orbit coupling": 0.96}, "below_the_conduction_band_eV": {"HSE06": 0.84, "screened hybrid": 1.21, "r²SCAN+rVV10": 0.63, "rev-vdW-DF2": 0.6, "r²SCAN+rVV10 with spin–orbit coupling": 0.61}, "notes_on_the_results": {"caution": ["At the charge -1 the same atoms were 0.4 eV lower as another defect, in HSE06, which isn't counted."]}}, {"transition": "(-1/-2)", "caution": "Some of these results are doubtful; see the notes after them.", "from_the_vacuum_eV": {"HSE06": -2.89, "screened hybrid": -3.01, "r²SCAN+rVV10": -2.95, "rev-vdW-DF2": -3.02, "r²SCAN+rVV10 with spin–orbit coupling": -2.95}, "above_the_valence_band_eV": {"HSE06": 2.23, "screened hybrid": 2.51, "r²SCAN+rVV10": 2.04, "rev-vdW-DF2": 1.7, "r²SCAN+rVV10 with spin–orbit coupling": 2.02}, "below_the_conduction_band_eV": {"HSE06": -0.32, "screened hybrid": 0.15, "r²SCAN+rVV10": -0.43, "rev-vdW-DF2": -0.51, "r²SCAN+rVV10 with spin–orbit coupling": -0.45}, "notes_on_the_results": {"caution": ["In HSE06 and the screened hybrid the perfect sheet's own level for trapped electrons is deeper than this one or within 0.2 eV of it, so in this step the defect holds them little better, if at all. At the charge -1 the same atoms were 0.4 eV lower as another defect, in HSE06, which isn't counted. At the charge -2 the same atoms were 0.3 eV lower as another defect, in HSE06, which isn't counted."]}}], "agreement_of_the_methods": "HSE06, r²SCAN+rVV10 and rev-vdW-DF2 agree on the sign of the formation energy from the elements, and span 0.12 eV, or 6% of the largest. HSE06, screened hybrid, r²SCAN+rVV10 and rev-vdW-DF2 agree on its charge at mid-gap, though a level lies close to there. From the vacuum, the 4 functionals' (+1/0) levels span 0.29 eV, or 15% of HSE06's gap. From the vacuum, the 4 functionals' (0/-1) levels span 0.12 eV, or 6% of HSE06's gap. From the vacuum, the 4 functionals' (-1/-2) levels span 0.13 eV, or 7% of HSE06's gap.", "states": [{"charge": 1, "method": "HSE06", "net_spin_μB": 0, "structure": "One Ge lies 1.25 Å inwards and 0.39 Å sideways from a site of Ge, with 1 H at 1.60 Å, 2 Se at 2.45 Å and 1 Ge at 2.66 Å. One H lies 0.08 Å beyond the sheet's outer plane of atoms, leaning from its nearest atom, with 1 Ge at 1.60 Å. A site of Se is empty, and around it Ge–Ge is 3.68 Å, against 3.80 Å in the perfect sheet. Those two sites are 2.53 Å apart. Of the host's atoms, these have drawn together: Ge–Se from 3.45 to 2.73 Å. The sheet bends by 0.3 Å across the cell.", "Bader_charges_e": ["Ge +0.71", "H -0.37"], "one_electron_levels_in_the_gap_eV": {"HSE06": [], "r²SCAN+rVV10 with spin–orbit coupling": ["1.52 (×2): empty"]}, "charge_correction_eV": 0.56, "nearest_atoms": ["Ge 0.18 -0.09 0.03", "H 0.09 -0.75 1.49", "Ge 1.29 2.23 0.72", "Se -1.84 -1.22 -0.78", "Se 1.77 -1.71 -0.89", "Ge 1.89 -2.41 1.56", "Ge -1.96 -2.20 1.59", "Ge -2.26 3.05 1.29", "Se -0.12 -3.98 1.34", "Se -2.00 3.08 -1.19", "Se 3.41 0.87 1.08", "Se 1.71 3.13 -1.54", "Ge 3.63 0.03 -1.28", "Ge -3.87 0.44 -0.99", "Se -3.94 1.14 1.42"], "next_states_found": [{"higher_by_eV": {"HSE06": 0.13}, "net_spin_μB": 0, "structure": "One H lies 0.95 Å inwards and 0.60 Å sideways from a site of Se, with 2 Ge at 1.79 and 1.82 Å. From it, that site's other neighbours are 1 Ge at 3.70 Å. Around a taken site of Se, Ge–Ge has closed from 3.94 to 3.37 Å. Of the host's atoms, these have drawn together: Ge–Se from 3.45 to 2.74 Å. The sheet bends by 0.2 Å across the cell."}]}, {"charge": 0, "method": "HSE06", "net_spin_μB": 1, "structure": "One Ge lies 0.92 Å inwards and 0.51 Å sideways from a site of Se, with 1 H at 1.60 Å, 2 Se at 2.60 and 2.63 Å and 2 Ge at 2.73 Å. One H lies 0.39 Å outwards and 1.33 Å sideways from a site of Se, with 1 Ge at 1.60 Å. A site of Ge is empty, and around it Se–Se is 3.45 Å, against 3.80 Å in the perfect sheet. Those two sites are 2.53 Å apart. The sheet bends by 0.4 Å across the cell.", "largest_moments_μB": ["Ge 0.27", "Ge 0.24", "Ge 0.13", "Se 0.07", "Se 0.06"], "Bader_charges_e": ["Ge +0.60", "H -0.38"], "one_electron_levels_in_the_gap_eV": {"HSE06": ["0.31: up, filled, 67% on Ge, 31% on Se", "1.65: up, empty, 64% on Ge, 34% on Se", "1.21: down, empty, 70% on Ge, 28% on Se", "1.83: down, empty, 65% on Ge, 34% on Se"], "r²SCAN+rVV10 with spin–orbit coupling": ["0.21: filled", "0.83: empty", "1.31: empty", "1.50: empty"]}, "nearest_atoms": ["Ge 0.00 0.09 0.34", "H 0.00 -0.73 1.71", "Ge 1.70 2.11 1.01", "Ge -1.70 2.12 0.98", "Se 1.72 -1.53 -0.74", "Se -1.73 -1.57 -0.74", "Ge 1.93 -2.34 1.65", "Ge -1.93 -2.35 1.65", "Se 0.00 -4.03 1.47", "Se 1.91 2.90 -1.34", "Se -1.91 2.90 -1.37", "Ge -3.73 -0.02 -1.17", "Ge 3.74 0.00 -1.15", "Se -3.80 0.75 1.22", "Se 3.82 0.75 1.24"], "next_states_found": [{"higher_by_eV": {"HSE06": 0.23}, "net_spin_μB": 1, "structure": "One Ge lies 0.90 Å inwards and 0.86 Å sideways from a site of Se, with 2 Se at 2.50 and 2.72 Å and 2 Ge at 2.68 and 2.81 Å. From it, that site's other neighbours are 1 Ge at 3.51 Å. One H lies 0.11 Å outwards and 1.07 Å sideways from a site of Se, with 1 Ge at 1.68 Å. A site of Ge is empty, and around it Se–Se is 3.59 Å, against 3.80 Å in the perfect sheet. Those two sites are 2.53 Å apart. The sheet bends by 0.3 Å across the cell."}, {"higher_by_eV": {"HSE06": 0.3}, "net_spin_μB": 1, "structure": "One Ge lies 0.20 Å inwards and 0.76 Å sideways from a site of Se, with 1 H at 1.73 Å, 1 Se at 2.50 Å and 2 Ge at 2.67 and 2.88 Å. From it, that site's other neighbours are 1 Ge at 3.04 Å. One H lies 1.02 Å inwards and 0.83 Å sideways from a site of Se, with 2 Ge at 1.73 and 1.83 Å. A site of Ge is empty, and around it Se–Se is 3.74 Å, against 3.80 Å in the perfect sheet. Those two sites are 2.53 Å apart. The sheet bends by 0.3 Å across the cell."}]}, {"charge": -1, "method": "HSE06", "net_spin_μB": 0, "structure": "One Ge lies 0.37 Å inwards and 0.82 Å sideways from a site of Se, with 1 H at 1.74 Å, 1 Se at 2.52 Å and 3 Ge at 2.62, 2.77 and 2.86 Å. From it, that site's other neighbours are 1 Ge at 3.08 Å. One H lies 1.30 Å inwards and 1.08 Å sideways from a site of Ge, with 2 Ge at 1.74 and 1.82 Å. From it, that site's other neighbours are 2 Se at 3.25 and 3.47 Å. Those two sites are 2.53 Å apart. Of the host's atoms, these have drawn apart: Ge–Se from 2.57 to 3.24 Å. The sheet bends by 0.3 Å across the cell.", "Bader_charges_e": ["Ge +0.30", "H -0.40"], "one_electron_levels_in_the_gap_eV": {"HSE06": ["1.87: empty, 65% on Ge, 29% on Se, 6% on H"], "r²SCAN+rVV10 with spin–orbit coupling": ["0.22 (×2): filled", "1.52 (×2): empty"]}, "charge_correction_eV": 0.58, "nearest_atoms": ["Ge -0.54 -0.34 0.85", "H 0.66 0.54 -0.04", "Ge 1.62 1.86 0.77", "Ge -1.92 1.81 1.43", "Se -1.90 -1.67 -0.82", "Ge 1.45 -2.20 1.32", "Se 1.83 -2.28 -1.13", "Ge -2.14 -2.60 1.55", "Se 1.80 2.76 -1.53", "Se 3.63 0.35 0.88", "Se -2.00 2.53 -1.01", "Ge 3.66 -0.60 -1.47", "Se -4.04 0.42 1.35", "Ge -3.94 -0.16 -1.09", "Se -0.20 -4.17 1.37"], "next_states_found": [{"higher_by_eV": {"HSE06": 0.02}, "net_spin_μB": 0, "structure": "One Ge lies 0.79 Å inwards and 0.94 Å sideways from a site of Se, with 2 Se at 2.54 and 2.67 Å and 2 Ge at 2.63 and 2.65 Å. From it, that site's other neighbours are 1 Ge at 3.61 Å. One H lies 1.13 Å sideways from a site of Se, with 1 Ge at 1.66 Å. A site of Ge is empty, and around it Se–Se is 3.59 Å, against 3.80 Å in the perfect sheet. Those two sites are 2.53 Å apart. Of the host's atoms, these have drawn apart: Ge–Se from 2.57 to 3.16 Å. The sheet bends by 0.3 Å across the cell."}]}, {"charge": -2, "method": "HSE06", "net_spin_μB": 1, "structure": "One Ge lies 0.91 Å inwards and 0.83 Å sideways from a site of Se, with 3 Ge at 2.57, 2.62 and 2.84 Å and 1 Se at 2.60 Å. From it, that site's other neighbours are 1 Ge at 3.70 Å. One H lies 0.21 Å outwards and 1.11 Å sideways from a site of Se, with 1 Ge at 1.62 Å. A site of Ge is empty, and around it Se–Se is 4.06 Å, against 3.80 Å in the perfect sheet. Those two sites are 2.53 Å apart. Of the host's atoms, these have drawn together: Ge–Se from 3.45 to 2.72 Å. Of the host's atoms, these have drawn apart: Ge–Se from 2.57 to 3.09 Å and Ge–Se from 2.57 to 3.48 Å. The sheet bends by 0.2 Å across the cell.", "largest_moments_μB": ["Ge 0.45", "Ge 0.11", "Se 0.10", "Ge 0.06"], "Bader_charges_e": ["Ge +0.09", "H -0.41"], "one_electron_levels_in_the_gap_eV": {"HSE06": ["0.17: up, filled, 53% on Ge, 47% on Se", "0.60: up, filled, 64% on Ge, 33% on Se", "0.22: down, filled, 56% on Ge, 43% on Se", "1.61: down, empty, 68% on Ge, 28% on Se"], "r²SCAN+rVV10 with spin–orbit coupling": ["0.21: filled", "0.25: filled", "0.62: filled", "1.32: empty"]}, "charge_correction_eV": 2.26, "nearest_atoms": ["Ge -0.60 -0.46 0.35", "H 0.79 0.77 1.50", "Ge 1.98 1.86 1.64", "Ge -1.97 1.50 1.29", "Se -2.17 -1.96 -1.07", "Ge 1.20 -2.18 1.16", "Ge -2.19 -2.59 1.36", "Se 1.86 -2.40 -1.23", "Se 1.72 2.42 -0.82", "Se 3.72 0.04 1.25", "Se -2.10 2.51 -1.03", "Se -4.15 0.21 1.20", "Ge 3.65 -0.59 -1.22", "Ge -4.11 -0.37 -1.25"]}], "lowest_neutral_shapes_of_the_search": [{"method": "r²SCAN+rVV10, roughly, in the small cell", "above_the_lowest_eV": 0.0, "net_spin_μB": 1, "structure": "One Ge lies 0.87 Å inwards and 0.47 Å sideways from a site of Se, with 1 H at 1.59 Å, 2 Se at 2.62 and 2.65 Å and 2 Ge at 2.68 and 2.70 Å. One H lies 0.42 Å outwards and 1.32 Å sideways from a site of Se, with 1 Ge at 1.59 Å. A site of Ge is empty, and around it Se–Se is 3.44 Å, against 3.77 Å in the perfect sheet. Those two sites are 2.53 Å apart. The sheet bends by 0.2 Å across the cell."}, {"method": "r²SCAN+rVV10, roughly, in the small cell", "above_the_lowest_eV": 0.13, "net_spin_μB": 1, "structure": "One H lies 0.91 Å inwards and 0.53 Å sideways from a site of Se, with 2 Ge at 1.77 Å. From it, that site's other neighbours are 1 Ge at 3.25 Å. Around a taken site of Se, Ge–Ge has closed from 3.77 to 2.96 Å and Ge–Ge has closed from 3.95 to 3.29 Å."}, {"method": "r²SCAN+rVV10, roughly, in the small cell", "above_the_lowest_eV": 0.2, "net_spin_μB": 1, "structure": "One H lies 0.34 Å inwards and 1.38 Å sideways from a site of Se, with 1 Ge at 1.65 Å. From it, that site's other neighbours are 2 Ge at 3.60 and 3.63 Å. Around a taken site of Se, Ge–Ge has closed from 3.77 to 3.28 Å."}, {"method": "r²SCAN+rVV10, roughly, in the small cell", "above_the_lowest_eV": 0.2, "net_spin_μB": 1, "structure": "One Ge lies 0.76 Å inwards and 0.83 Å sideways from a site of Se, with 2 Se at 2.51 and 2.83 Å and 2 Ge at 2.68 and 2.82 Å. From it, that site's other neighbours are 1 Ge at 3.45 Å. One H lies 0.13 Å outwards and 1.08 Å sideways from a site of Se, with 1 Ge at 1.69 Å. A site of Ge is empty, and around it Se–Se is 3.57 Å, against 3.77 Å in the perfect sheet. Those two sites are 2.53 Å apart. The sheet bends by 0.2 Å across the cell."}], "run_times": ["r²SCAN+rVV10 single point in our DFT code (48 atoms): 20 s on 4 vCPUs (AMD EPYC).", "r²SCAN+rVV10 rough relaxations of the search, up to eight in turn, in our DFT code, 17 runs (48 atoms): 122 to 1,632 s each on 4 vCPUs (AMD EPYC 9755).", "relaxations with a learned potential, and not DFT (48 atoms): 3 s on one shared H100.", "r²SCAN+rVV10 single point in our DFT code, 6 runs (100 atoms): 56 to 294 s each on 16 vCPUs (AMD EPYC, AMD EPYC 9755, Intel Xeon).", "r²SCAN+rVV10 relaxation in our DFT code, 14 runs (100 atoms): 193 to 610 s each on 16 vCPUs (AMD EPYC 9755, Intel Xeon 6975P-C).", "HSE06 single point in our DFT code (100 atoms): 16 s on one H200.", "HSE06 relaxation in our DFT code, 16 runs (100 atoms): 15 to 56 s each on one H100.", "HSE06 search for a lower electronic state in our DFT code, 5 runs (100 atoms): 43 to 57 s each on one H100.", "r²SCAN+rVV10 search for a lower electronic state in our DFT code, 6 runs (100 atoms): 320 to 504 s each on 16 vCPUs (AMD EPYC 9755).", "screened hybrid single point in our DFT code (100 atoms): 41 s on one H200.", "screened hybrid single point with a search for a lower electronic state in our DFT code, 4 runs (100 atoms): 60 to 156 s each on one H100.", "rev-vdW-DF2 single point in our DFT code (100 atoms): 39 s on 16 vCPUs (AMD EPYC).", "rev-vdW-DF2 relaxation with a search for a lower electronic state in our DFT code, 4 runs (100 atoms): 245 to 715 s each on 16 vCPUs (AMD EPYC 9755, Intel Xeon 6975P-C).", "r²SCAN+rVV10 spin–orbit single point in our DFT code (100 atoms): 13 s on one H200.", "r²SCAN+rVV10 spin–orbit single point with a search for a lower electronic state in our DFT code, 4 runs (100 atoms): 15 to 47 s each on one H100."]}